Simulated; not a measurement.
{"material": "Ag₃Sn with Au on 9 of 18 Ag sites", "family": "alloyed compounds of solder joints and wire bonds", "design": {"compound": "Ag3Sn", "pad_additive": "Au", "pad_percent": 50, "solder_additive": "none", "solder_percent": 10}, "formula": "Ag3Au3Sn2", "started_from": "a measured structure of the plain compound (Fairhurst and Cohen, Acta Crystallographica B, 1972; Crystallography Open Database 9011118)", "space_group_of_that_start": "Pmmn", "method": "r²SCAN, at 0 K, with the cell and atoms relaxed and without spin–orbit coupling", "check_against_measurements": {"summary": "For plain compounds the change of volume passed its check against diffraction, where differences between two missed by 1.6 percentage points (root mean square, 106 crystals), or 2.1 for those of Fe and Co (19). So did an additive's effect on it in alloys without Fe or Co, missing by 0.8 in 10 series. The heat was compared with calorimetry on 52 crystals, and on 11 additions, whose effects it missed by 3.7 kJ for each mole of atoms, against a bar of 2.5, and the energy above rivals is unchecked.", "properties": {"change of volume": {"bar": "missed, with an error in an additive's effect of 1.01 percentage points in alloys with Fe or Co, the only ones that missed, against a bar of 1 and 1.7 for predicting no change", "least_change_taken_as_resolved": "2.2 percentage points"}, "heat of reaction": {"bar": "missed, with an error in a change of 11 kJ for each mole of atoms, against a bar of 8 and 27 for predicting no change", "least_change_taken_as_resolved": "11.1 kJ/mol of atoms"}}}, "warnings": "The compound is in the lowest of the ordered structures that were tried, which isn't always the one that is known, and it may form only when hot or under pressure. Most measured compounds of Cu, Ni, Fe and Co give out more heat than is calculated, so a positive heat needn't mean that one doesn't form. The rivals are the elements and a list of binary compounds, calculated in the same way, with no solid solutions or ternary compounds. Phonons aren't tested.", "volume_change_on_forming_from_the_solid_elements_percent": -5.22, "heat_of_formation_kJ_per_mole_of_atoms": -5.93, "energy_above_its_rivals_kJ_per_mole_of_atoms": 3.37, "rivals_lowest_mixture_by_shares_of_the_atoms": {"Ag": 0.375, "Au": 0.125, "AuSn": 0.5}, "largest_move_of_an_atom_on_relaxing_angstrom": 0.12, "largest_strain_of_the_cells_shape_percent": 1.2, "passes_the_test_of_stability": true, "test_of_stability": "On relaxing, no atom moves by over 0.6 Å and the cell's shape strains by at most 12%. The crystal also lies at most 5 kJ for each mole of atoms above its rivals, or, if the compound without additives already lies above its own rivals, at most 5 kJ more than that.", "volume_cubic_angstrom_per_atom": 18.909, "density_g_per_cm3": 12.645, "structure_before_relaxing": {"cell_angstrom": [[7.169, 0.0, 0.0], [3.2943, 7.0413, 0.0], [0.5804, 1.6028, 9.236]], "symbols": ["Au", "Au", "Ag", "Ag", "Ag", "Ag", "Sn", "Sn", "Au", "Au", "Ag", "Ag", "Ag", "Au", "Sn", "Sn", "Au", "Au", "Au", "Ag", "Ag", "Au", "Sn", "Sn"], "fractional_positions": [[0.88513, 0.05743, 0.94257], [0.11487, 0.44257, 0.05743], [0.30793, 0.72103, 0.02897], [0.35873, 0.44563, 0.30437], [0.4746, 0.3877, 0.8623], [0.5254, 0.1123, 0.1377], [0.72087, 0.38957, 0.11043], [0.27913, 0.11043, 0.88957], [0.5518, 0.7241, 0.2759], [0.78153, 0.10923, 0.39077], [0.9746, 0.3877, 0.3623], [0.0254, 0.1123, 0.6377], [0.14127, 0.05437, 0.19563], [0.19207, 0.77897, 0.47103], [0.38753, 0.05623, 0.44377], [0.9458, 0.7771, 0.2229], [0.21847, 0.39077, 0.60923], [0.4482, 0.7759, 0.7241], [0.64127, 0.05437, 0.69563], [0.69207, 0.77897, 0.97103], [0.80793, 0.72103, 0.52897], [0.85873, 0.44563, 0.80437], [0.0542, 0.7229, 0.7771], [0.61247, 0.44377, 0.55623]]}, "structure_after_relaxing": {"cell_angstrom": [[7.1447, -0.0303, 0.0408], [3.2541, 6.9211, -0.0169], [0.6248, 1.5282, 9.1549]], "symbols": ["Au", "Au", "Ag", "Ag", "Ag", "Ag", "Sn", "Sn", "Au", "Au", "Ag", "Ag", "Ag", "Au", "Sn", "Sn", "Au", "Au", "Au", "Ag", "Ag", "Au", "Sn", "Sn"], "fractional_positions": [[0.88844, 0.05168, 0.94677], [0.11836, 0.44225, 0.05936], [0.31253, 0.7202, 0.03168], [0.35664, 0.44752, 0.29993], [0.47962, 0.38511, 0.86735], [0.52101, 0.11601, 0.13741], [0.73751, 0.38443, 0.11335], [0.26449, 0.12235, 0.8823], [0.56086, 0.72262, 0.27527], [0.7783, 0.11386, 0.38734], [0.98036, 0.38399, 0.36431], [0.01907, 0.11315, 0.63439], [0.15123, 0.04907, 0.19825], [0.18798, 0.78117, 0.46793], [0.3979, 0.04941, 0.45369], [0.93852, 0.78141, 0.21796], [0.21565, 0.38929, 0.60655], [0.44286, 0.77726, 0.72641], [0.64597, 0.05344, 0.69977], [0.68301, 0.78337, 0.96834], [0.81081, 0.71826, 0.5285], [0.85097, 0.44948, 0.80105], [0.05982, 0.71656, 0.77882], [0.59811, 0.44812, 0.55326]]}, "additives_sites": "One ordered arrangement, the lowest that the learned potential PET-MAD found on relaxing candidates. It also gave the starting volume.", "unused_percentage": "Where the design's additive is \"none\", nothing is added, and the percentage beside it has no effect.", "run_times": ["search of arrangements with the learned potential PET-MAD (24 atoms): 124 s on 16 vCPUs (Intel Xeon).", "r²SCAN relaxation of the cell (24 atoms): 420 s on 16 vCPUs (AMD EPYC).", "r²SCAN relaxation of the cell (24 atoms): 1,213 s on 60 vCPUs (Intel Xeon).", "r²SCAN bands in the DFT code (24 atoms): 128 s on 60 vCPUs (Intel Xeon)."]}